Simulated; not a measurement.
{"formula": "C8H5NO", "space_group": "P2_1/c", "property": "effective masses", "method": {"name": "r²SCAN+rVV10 without spin–orbit coupling or phonons, as the bare bands' conductivity masses, averaged over each edge's carriers at 300 K", "program": "The DFT code and BoltzTraP2 26.3.1"}, "notes": ["A carrier's mass is the harmonic mean over directions.", "The distance to the next band is the least at one k-point, among the states within 0.1 eV of the edge.", "A density-of-states mass gives the effective density of states at 300 K, and can lie under the conductivity mass where a band isn't parabolic.", "Coordinates of k are in the reciprocal axes of the conventional cell.", "The remaining notes are on the crystal's structure and ground state.", "In a crystal of molecules, the gap in r²SCAN+rVV10 was typically 35 to 45% narrower than by G₀W₀ in our tests."], "values": {"electron_mass_mₑ": 5.1, "electron_masses_by_direction_mₑ": {"at 2° from c": 2.5, "along b": 9.1, "at 2° from the normal to the bc plane": 14}, "electron_density_of_states_mass_mₑ": 8.2, "effective_density_of_conduction_states_at_300_K_per_cm3": 5.9e+20, "conduction_bottom_at": "near k = (0.08, 0, 0.14)", "distance_to_the_next_conduction_band_eV": 0.0, "hole_mass_mₑ": 8.3, "hole_masses_by_direction_mₑ": {"along b": 5.0, "at 26° from the normal to the bc plane": 8.2, "at 7° from [10−1]": 23}, "hole_density_of_states_mass_mₑ": 7.4, "effective_density_of_valence_states_at_300_K_per_cm3": 5e+20, "valence_top_at": "Γ", "distance_to_the_next_valence_band_eV": 0.0}, "structure": {"cell": {"a": 3.67, "b": 15.301, "c": 10.488, "beta": 92.13}, "sites": [["C", "4e", 0.0033, 0.1897, 0.2603], ["C", "4e", 0.0492, 0.0331, 0.2955], ["C", "4e", 0.0744, 0.2192, 0.7974], ["C", "4e", 0.1158, 0.1183, 0.3373], ["C", "4e", 0.1233, 0.5186, 0.323], ["C", "4e", 0.1731, 0.6737, 0.3572], ["C", "4e", 0.2322, 0.5887, 0.3996], ["C", "4e", 0.291, 0.129, 0.4596], ["H", "4e", 0.0705, 0.6705, 0.7632], ["H", "4e", 0.1355, 0.5213, 0.8554], ["H", "4e", 0.175, 0.048, 0.8544], ["H", "4e", 0.2628, 0.7286, 0.4157], ["H", "4e", 0.3677, 0.5782, 0.4918], ["O", "4e", 0.2796, 0.1975, 0.8858], ["N", "4e", 0.4299, 0.1293, 0.5606]], "relaxed_in": "r²SCAN+rVV10", "starting_structure": "a measured one from the Crystallography Open Database"}, "ground_state": {"method": "r²SCAN+rVV10", "program": "dft", "energy_above_hull_meV_per_atom": 297, "magnetic_order": "none"}, "notes_on_the_results": {"notes": ["The conduction band comes within 0.02 eV of its bottom at Γ too.", "The remaining notes are on the crystal's structure and ground state.", "Its volume ends 7% smaller than in the measured structure from which it began. The calculation leaves out thermal and zero-point expansion."], "on_the_method": {"known_error": "We have no test on crystals of molecules or on bands as narrow as its electrons' and holes', whose masses depend strongly on the functional, and whose real carriers often hop as small polarons."}}, "run_times": {"this_property": ["r²SCAN+rVV10 single point with band energies, 7 runs (60 atoms, 20 k-points): from 6 s (bands at 10 k-points) to 97 s (bands at 320 k-points) on 16 vCPUs, summing to 4.0 min.", "BoltzTraP2, band interpolation and Boltzmann transport (60 atoms, 12 bands, 514 irreducible k-points): 14 s on 4 vCPUs (AMD EPYC).", "Together these used 64 vCPU-minutes."]}}